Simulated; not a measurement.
{"formula": "PtO2", "space_group": "P-3m1", "property": "Seebeck coefficient against doping and temperature", "of": {"carriers": "holes"}, "method": {"name": "Boltzmann equation at a constant relaxation time, on HSE06's bands with spin–orbit coupling, as our own script fitted them to its levels and r²SCAN's", "program": "The DFT code and BoltzTraP2 26.3.1", "known_error": "In our only tests with gaps over 1 eV in r²SCAN, on three oxides and TiCoSb, whose gaps reach 2.2 eV, it fell short of all 14 measured coefficients, typically by a third."}, "notes": ["BoltzTraP2 interpolated the bands from 434 k-points that symmetry leaves distinct, and misses further points near the edges by about 1 meV.", "Each mass is that of one parabolic band with as many holes and the same conductivity or Seebeck coefficient.", "The values without an axis are for grains of all orientations side by side.", "While one sign of carrier conducts, the coefficient depends on how the relaxation time changes with energy, and not on its length. The second set of values has scattering in proportion to the density of states, which in doped crystals missed measurements by more, nearly always falling short, and sometimes had the wrong sign.", "Doping only moves the Fermi level in the static crystal's bands, which is crude at 10²¹ per cm³. Phonon drag and polarons are left out, and whether the crystal can be so doped or so heated isn't calculated.", "The remaining notes are on the crystal's structure and ground state.", "A real form can lie above another if it is made at high pressure or temperature. DFT can also misrank two forms, as r²SCAN puts rutile above anatase, and hcp Co above bcc.", "In our tests on compounds of Rh, Ir, Pd, Pt or Au with oxygen or a halogen, the gap in r²SCAN+rVV10 was typically 30 to 50% narrower than HSE06's, which may itself be too wide."], "caution": "Some of these results are doubtful; see the notes after them.", "structure": {"cell": {"a": 3.122, "c": 4.024}, "sites": [["Pt", "1a", 0, 0, 0], ["O", "2d", "1/3", "2/3", 0.2308]], "relaxed_in": "r²SCAN+rVV10", "starting_structure": "a calculated one from the Materials Project"}, "values": {"net_doping_per_cm3": [1e+18, 1e+19, 1e+20, 1e+21], "seebeck_coefficient_microvolt_per_K": {"300 K": [753, 554, 356, 159], "600 K": [810, 612, 413, 215], "900 K": [846, 647, 449, 251]}, "seebeck_coefficient_with_scattering_by_density_of_states_microvolt_per_K": {"300 K": [744, 546, 348, 153], "600 K": [804, 605, 407, 210], "900 K": [839, 640, 442, 244]}, "seebeck_coefficient_by_axis_microvolt_per_K": {"a": {"300 K": [752, 554, 356, 158], "600 K": [811, 613, 414, 216], "900 K": [848, 650, 452, 254]}, "c": {"300 K": [755, 557, 358, 161], "600 K": [801, 603, 404, 203], "900 K": [823, 625, 426, 225]}}, "conductivity_over_relaxation_time_1e18_per_ohm_m_s": {"300 K": [0.012, 0.12, 1.2, 12], "600 K": [0.011, 0.11, 1.1, 11], "900 K": [0.01, 0.1, 1.0, 10]}, "conductivity_over_relaxation_time_by_axis_1e18_per_ohm_m_s": {"a": {"300 K": [0.016, 0.16, 1.6, 15], "600 K": [0.015, 0.15, 1.5, 14], "900 K": [0.014, 0.14, 1.4, 14]}, "c": {"300 K": [0.0043, 0.043, 0.43, 4.3], "600 K": [0.0039, 0.039, 0.39, 3.8], "900 K": [0.0034, 0.034, 0.34, 3.3]}}, "fermi_level_below_the_valence_band_top_eV": {"300 K": [-0.17, -0.11, -0.05, 0.02], "600 K": [-0.39, -0.27, -0.15, -0.01], "900 K": [-0.61, -0.43, -0.25, -0.06]}, "conductivity_mass_in_electron_masses": {"300 K": [2.3, 2.3, 2.4, 2.4], "600 K": [2.5, 2.5, 2.5, 2.6], "900 K": [2.7, 2.7, 2.7, 2.8]}, "seebeck_mass_in_electron_masses": {"300 K": [7.4, 7.4, 7.4, 6.6], "600 K": [5.8, 5.8, 5.8, 5.5], "900 K": [5.1, 5.1, 5.1, 4.9]}, "highest_power_factor_over_relaxation_time_1e10_W_per_m_K2_s": {"300 K": 30, "600 K": 50, "900 K": 64}, "doping_at_that_power_factor_per_cm3": {"300 K": 9e+20, "600 K": 1e+21, "900 K": 1e+21}, "seebeck_coefficient_at_that_power_factor_microvolt_per_K": {"300 K": 172, "600 K": 215, "900 K": 251}, "gap_of_these_bands_eV": 3.03}, "ground_state": {"method": "r²SCAN+rVV10", "program": "dft", "energy_above_hull_meV_per_atom": 69, "magnetic_order": "none"}, "notes_on_the_results": {"notes": ["The bands are r²SCAN's, corrected by a fit to HSE06's own levels at 72 k-points. Near the edges the fit misses a point that is left out of it by about 2 meV, on average.", "The bands have a gap of 3.03 eV, against a gap of 1.72 eV in r²SCAN with spin–orbit coupling.", "Within 0.3 eV of their top, the valence bands have maxima at a point near k = (0, 0.15, 0.45) (one valley). Here k is in the reciprocal axes of the conventional cell. Valleys with a barrier of under 15 meV between them count as one.", "The highest power factor is sought among the dopings of 10¹⁷ to 10²¹ per cm³ that give the coefficient the carriers' own sign, and leave the Fermi level within 0.5 eV of the gap. At 600 and 900 K it is still rising at one of those limits.", "The remaining notes are on the crystal's structure and ground state.", "The crystal lies 69 meV per atom above another structure of this formula, a measured one (COD 1530633) in space group Pnnm."]}, "run_times": {"this_property": ["r²SCAN single point, 2 runs (3 atoms): 4 s (288 k-points) and 7 s (1,152 k-points) on 4 vCPUs (AMD EPYC).", "r²SCAN single point with band energies, 3 runs (3 atoms, 288 k-points): from 4 s (bands at 30 k-points) to 5 s (bands at 80 k-points) on 4 vCPUs (AMD EPYC), summing to 14 s.", "r²SCAN+SOC single point with band energies, 6 runs (3 atoms, 288 k-points): from 8 s (bands at 17 k-points) to 19 s (bands at 268 k-points) on 4 vCPUs (Intel Xeon), summing to 70 s.", "Gaussian-process model of a hybrid's correction to the bands, 3 runs: 2 s each on 4 vCPUs (AMD EPYC), summing to 6 s.", "HSE06+SOC single point with band energies, 2 runs (3 atoms, 144 k-points, light settings): 15 s (bands at 28 k-points) and 15 s (bands at 20 k-points) on 16 vCPUs (Intel Xeon).", "BoltzTraP2, band interpolation and Boltzmann transport (3 atoms, 4 bands, 434 irreducible k-points): 14 s on 4 vCPUs (AMD EPYC).", "BoltzTraP2, band interpolation and search for valleys (3 atoms, 4 bands, 434 irreducible k-points): 9 s on 4 vCPUs (AMD EPYC).", "Together these used 16 vCPU-minutes."]}}